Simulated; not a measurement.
{"formula": "CrV2O6", "space_group": "C2", "property": "effective masses", "method": {"name": "r²SCAN+U without spin–orbit coupling or phonons, as the bare bands' conductivity masses, averaged over each edge's carriers at 300 K", "program": "The DFT code and BoltzTraP2 26.3.1"}, "notes": ["A carrier's mass is the harmonic mean over directions.", "The distance to the next band is the least at one k-point, among the states within 0.1 eV of the edge.", "A density-of-states mass is that of one band with both spins which would hold as many carriers.", "The moments are held in their order, which a real crystal may have lost at 300 K. Another order, even of nearly the same energy, can halve or double a heavy mass.", "These masses can depend strongly on the U, and with the same U two codes differed by a quarter in one of our tests. Real carriers in such a crystal may hop as small polarons, which are left out.", "Coordinates of k are in the reciprocal axes of the conventional cell.", "The remaining notes are on the crystal's structure and ground state.", "In our tests on oxides, the gap in r²SCAN with a U missed measured ones by 0.5 eV on average, and was about as often too wide as too narrow.", "r²SCAN+U can choose the wrong magnetic order, or give one to a crystal that really has none."], "caution": "Some of these results are doubtful; see the notes after them.", "structure": {"cell": {"a": 10.204, "b": 8.968, "c": 5.41, "beta": 110.75}, "sites": [["Cr", "2a", 0, 0, 0], ["Cr", "2b", 0, 0.1598, 0.5], ["V", "4c", 0.2082, 0.6797, 0.0279], ["V", "4c", 0.2175, 0.4677, 0.56], ["O", "4c", 0.0993, 0.0053, 0.3856], ["O", "4c", 0.1109, 0.157, 0.8879], ["O", "4c", 0.1329, 0.3069, 0.4611], ["O", "4c", 0.137, 0.6079, 0.7195], ["O", "4c", 0.1561, 0.5764, 0.2349], ["O", "4c", 0.1644, 0.8674, 0.0462]], "relaxed_in": "r²SCAN+U (U = 1 eV on Cr and 1 eV on V)", "starting_structure": "a calculated one from the Materials Project"}, "values": {"electron_mass_mₑ": 3.4, "electron_masses_by_direction_mₑ": {"at 15° from a": 2.2, "at 15° from the normal to the ab plane": 4.4, "along b": 5.1}, "electron_density_of_states_mass_mₑ": 3.0, "effective_density_of_conduction_states_at_300_K_per_cm3": 1.3e+20, "conduction_bottom_at": "near k = (0.31, 0.01, 0.13)", "distance_to_the_next_conduction_band_of_its_spin_eV": 0.05, "distance_to_the_conduction_bottom_of_the_other_spin_eV": 0.4, "hole_mass_mₑ": 8.8, "hole_masses_by_direction_mₑ": {"along b": 6.1, "at 9° from c": 9.2, "at 9° from the normal to the bc plane": 15}, "hole_density_of_states_mass_mₑ": 6.1, "effective_density_of_valence_states_at_300_K_per_cm3": 3.8e+20, "valence_top_at": "near k = (0.29, 0, −0.29)", "distance_to_the_next_valence_band_of_its_spin_eV": 0.01, "distance_to_the_valence_top_of_the_other_spin_eV": 1.88}, "ground_state": {"method": "r²SCAN+U", "program": "dft", "energy_above_hull_meV_per_atom": 60, "magnetic_order": "ferromagnetic"}, "notes_on_the_results": {"notes": ["The gap of these bands, 1.28 eV, is well under HSE06's, 2.63, but HSE06 can overstate the gaps of such compounds, so either may be the nearer.", "The remaining notes are on the crystal's structure and ground state.", "Another structure of this formula, one built by analogy with a form of CrTa₂O₆, in space group Pc, lies 29 meV per atom below the crystal."], "on_the_method": {"known_error": "We have no test on magnets or on bands as narrow as its electrons' and holes', whose masses depend strongly on the functional and the U, and whose real carriers often hop as small polarons."}}, "run_times": {"this_property": ["r²SCAN+U single point with band energies, 5 runs (18 atoms, 196 k-points, spin-polarised): from 19 s (bands at 2 k-points) to 3.0 min (bands at 286 k-points) on 16 vCPUs, summing to 6.1 min.", "BoltzTraP2, band interpolation and Boltzmann transport (18 atoms, 9 bands, 324 irreducible k-points): 6 s on 4 vCPUs (AMD EPYC).", "Together these used 97 vCPU-minutes."]}}